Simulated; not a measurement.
{"formula": "Ag5SbS4", "space_group": "Cmc2_1", "property": "the gap in a hybrid made for molecules, with unscreened exchange at long range", "method": {"name": "a long-range corrected hybrid, starting from the crystal as relaxed in r²SCAN", "program": "dft", "settings": {"hybrid": "LC-wPBE"}, "run_in": "LC-ωPBE", "as_run": ["The DFT code calculated the crystal as relaxed in r²SCAN, with no atom moved, in LC-ωPBE, which has no exact exchange at short range and 100% at long range, on PBE."], "in_general": "CAM-B3LYP (Yanai et al., 2004) and LC-ωPBE (Vydrov and Scuseria, 2006) lack a crystal's screening. Spin–orbit coupling and zero-point motion are left out. Allowing for those, in our tests CAM-B3LYP's gaps were 1 to 3 eV too wide in semiconductors and main-group oxides, and LC-ωPBE's 4 to 5, reaching 5 and 7 with partly filled d shells. CAM-B3LYP was within about 1 eV in alkali halides and alkaline-earth fluorides. The DFT code gives the levels and the moments. Our own scripts find the band edges, taking levels between the k-mesh's points from a like hybrid of shorter range."}, "notes": ["The DFT code calculated the crystal as relaxed in r²SCAN, with no atom moved, in LC-ωPBE, which has no exact exchange at short range and 100% at long range, on PBE."], "structure": {"cell": {"a": 7.79, "b": 12.387, "c": 8.811}, "sites": [["Ag", "4a", 0, 0.1426, 0], ["Ag", "8b", 0.1927, 0.0592, 0.3485], ["Ag", "8b", 0.1845, 0.3776, 0.161], ["Sb", "4a", 0, 0.3267, 0.5645], ["S", "4a", 0, 0.0254, 0.6522], ["S", "4a", 0, 0.4843, 0.9713], ["S", "8b", 0.2318, 0.2659, 0.3974]], "relaxed_in": "r²SCAN", "starting_structure": "a measured one from the Crystallography Open Database"}, "values": {"band_gap_by_LC-ωPBE_in_eV": 6.2}, "notes_on_the_results": {"notes": ["Band gap (LC-ωPBE): 6.20 eV, direct, at Γ. r²SCAN's own gap is 1.01 eV, and direct."]}, "run_times": {"this_calculation": ["LC-ωPBE single point (20 atoms, 45 k-points): 4.3 min on 16 vCPUs (AMD EPYC).", "The DFT code, double-range-separated hybrid single point with band energies (20 atoms, 45 k-points, bands at 5 k-points): 4.5 min on 16 vCPUs (AMD EPYC).", "Together these used 2.3 vCPU-hours."]}}